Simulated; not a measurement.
{"formula": "YIrSi", "space_group": "P4/nmm", "property": "magnetic ground state among collinear orders", "method": {"name": "r²SCAN", "program": "dft", "known_error": "On metals with no moment on V to Ni or in an f shell in our tests, it told rightly whether a magnet has a net moment or is an antiferromagnet in 4 of 7, gave moments to 7 of 18 that have no magnetic order, and made weak magnets' moments several times too large. Its competing phases and elements may have used any of our builds. Put on one zero, their energies agreed within 0.13 meV per atom in nine of ten, but about one magnetic run in fifty ended in another state."}, "notes": ["The moments are spins alone, and a site's is that within a sphere whose radius is about 0.4 of its atom's shortest bond.", "The values with spin–orbit coupling rest on a further run, with no atom moved and the spins started along c. All the others leave it out.", "The polarisation is averaged over about 0.1 eV."], "caution": "Some of these results are doubtful; see the notes after them.", "structure": {"origin_choice": 2, "cell": {"a": 4.054, "c": 6.914}, "sites": [["Y", "2c", 0.25, 0.25, 0.3288], ["Ir", "2a", 0.75, 0.25, 0], ["Si", "2c", 0.25, 0.25, 0.801]], "relaxed_in": "r²SCAN", "starting_structure": "a calculated one from the Alexandria database"}, "values": {"magnetic_order": "ferromagnetic", "kind_of_order_is_decided_in_this_method": false, "net_moment_μB_per_formula_unit": 0.22, "magnetisation_T": 0.045, "site_moments_μB": {"Y": 0.07}, "spin_polarisation_at_fermi_level_percent": 17, "with_spin_orbit": {"net_spin_moment_μB_per_formula_unit": 0.23}, "without_it_on_the_same_k_points": {"net_spin_moment_μB_per_formula_unit": 0.25}, "list_of_orders": [{"order": "parallel spins", "energy_meV_per_magnetic_atom": 0}, {"order": "no moments", "energy_meV_per_magnetic_atom": 14.9}]}, "ground_state": {"method": "r²SCAN", "program": "dft", "energy_above_hull_meV_per_atom": 68}, "notes_on_the_results": {"notes": ["By their coarse meshes of k-points, the list's energies can be several meV off.", "The crystal lies 68 meV per atom above another structure of this formula, one from the Materials Project in space group Pnma.", "The magnetic order is undecided, since a rougher run with opposed spins, which are slight within the atomic spheres, ended near or below parallel spins and wasn't followed up. The values are for the lowest of the other states. DFT often gives a metal weak moments that the real one lacks, so this one's may not be real.", "No state is clearly lower than this one, of those found from seven collinear starts. The list's distances and energies, per Y, are from rougher runs with fewer k-points, on the structure relaxed from parallel spins. With the two compared states relaxed and with the full k-points, the best other state lies 11.8 meV per Y higher. One rougher run, whose opposed spins are slight within the atomic spheres, ended 0.2 meV per Y above parallel spins, and isn't counted among the other states. So parallel spins may lead by less or not at all."]}}